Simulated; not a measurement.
{"formula": "In2O3", "crystal": "In2O3", "space_group": "Ia-3", "property": "how much a point defect lowers the lattice thermal conductivity", "of": {"defect": "Gd on In's site", "site": "24d (0.2838, 0, 0.25)", "charge": 0, "unpaired_electrons": 0, "guest's_distance_from_that_site_in_r²SCAN_Å": 0.0, "masses_amu": {"Gd": 157.2, "In": 114.8}, "1e20_per_cm3_as_percent_of_the_atoms": 0.13}, "series": ["Defects on In's site in In2O3, at a charge of 0, as scatterers of heat", "Gd on In's site in In2O3, at each charge, as a scatterer of heat", "Gd on In's site in different crystals, at a charge of 0, as a scatterer of heat"], "method": {"programs": "VASP 6.6.1 for the forces, phono3py 4.13 for three-phonon scattering and the Boltzmann equation, FourPhonon 1.3 for four-phonon scattering, and our own scripts for the sum over the three lowest branches, isotope scattering (by Tamura's formula), relaxations, force constants and T-matrix", "steps": ["The defect's spin and starting structure were taken from a separate search of ours in VASP, among several structures.", "It was relaxed in r²SCAN in supercells of 80 and 160 sites, and from r²SCAN's structure in HSE06 and in PBEsol in 80, each at that method's own lattice constants. Its distances and stretching constants are given for the large supercell in r²SCAN, and for the small one in the other two.", "In each of those, force constants were calculated for the guest and its first neighbours, and for any far-moved or spin-bearing atoms and their neighbours, by moves of ±0.02 Å, with symmetry used for equivalent atoms. In r²SCAN's small supercell that was done for the nearest 13 atoms, out to about the second neighbours, and every method takes the outer ones' part from there. HSE06 and PBEsol take the change from the small supercell to the large one from r²SCAN. Further out, to about 9 Å, the change in the force constants comes from the defect's strain and the pure crystal's third-order constants.", "Each phonon's rate of scattering is the T-matrix's, which holds to all orders for one defect in an endless crystal (after Mingo and others, 2010). It's averaged over the defect's orientations, multiplied by the concentration, and added to the phonon's other rates. A rate that is given for a frequency is a weighted mean over the phonons within about 12% of it, each scaled to it as the fourth power (or within about 20% and as the square, for the pure crystal's). So near a sharp resonance it can be far from the rate at that very frequency. Mass and bonds interfere, so their separate parts don't add up to the whole. A resonance here is a frequency at which one scattering channel's phase shift rises through an odd multiple of π/2, where that channel scatters as strongly as it can. It may be sharp or very broad, and is counted only if the shift goes on by at least 0.1π before it falls back. The shifts are found with the crystal's spectrum smoothed over about 0.2% of its highest frequency, so a resonance that needs a sharper feature of that spectrum, such as a flat band's edge, isn't counted. In 200 tests on coarser grids of frequencies and wavevectors, 96% gave the same result within 3%. In the others the lowest resonance moved by up to 60%, or was found on only one grid.", "The pure crystal was relaxed in each method, at 0 K and with no thermal expansion. HSE06's was relaxed in r²SCAN with the hybrid's change in the forces and stress added, as found in a supercell of 80 atoms.", "Its harmonic force constants come from moving each atom by ±0.02 Å, in r²SCAN in a supercell of 160 atoms. HSE06's and PBEsol's are those, plus the method's own difference from r²SCAN in 80 atoms. Each supercell has one k-point, away from Γ, and a cutoff of 420 eV. The dipoles' long-range part has VASP's Born charges in PBEsol, and the electronic permittivity in r²SCAN from our DFT code. It's multiplied by 1.06 in HSE06 and 0.88 in PBEsol, as fitted to their distant force constants.", "Its third- and fourth-order constants were fitted to the forces in small, randomly shaken supercells, in r²SCAN and in PBEsol. HSE06 has no fit of its own. It takes r²SCAN's, with the third order multiplied by 1.03, the ratio of the two methods' cubic forces in one shaken supercell.", "The conductivity is the lattice's alone, with three-phonon, four-phonon and natural isotope scattering, and is a mean over directions unless one is named. Relaxation times were summed over a mesh of 343 wavevectors, except in the three lowest branches, which our own script summed over 6,000 distinct ones that crowd towards Γ. There the three- and four-phonon rates are interpolated, with the three-phonon ones near Γ calculated on meshes two and four times as fine. For longer waves than were calculated, both are taken to fall as the square of the frequency. What the full solution of the Boltzmann equation adds to the relaxation times' result was taken from a mesh of 125 wavevectors, and the tunnelling between branches was added."], "known_error": "This method missed our pass mark against measurements at 300 K. For 11 impurities that give few free carriers, r²SCAN's added thermal resistivity is typically off by a factor of 1.6, either way, where the mark was 1.5. The worst three are off by 2.5 to 3, and the conductivity itself typically by 22%. Of 21 pairs of their samples that differ clearly, 15 are in the right order. A twelfth impurity gave no result. No oxide is in that check. The change in the force constants is cut off beyond the nearest atoms, in every method alike. Against r²SCAN's own forces for a frozen sound wave, on ten dopants, that put the bonds' part of the scattering off by about 10% in the middle of the acoustic band, and by a typical factor of 1.5 (2.7 at worst) at the lowest frequencies tested, either way. Against published calculations of 12 defects, r²SCAN's added resistivity is within 40% for nine. For three shallow dopants it's about two to four times smaller than theirs, which we haven't explained."}, "results": {"r²SCAN": {"mean_conductivity_at_300_K_W_per_m_K": {"pure": 12.9, "1e17 per cm³": 12.9, "1e18 per cm³": 12.9, "1e19 per cm³": 12.8, "1e20 per cm³": 12.2, "1e21 per cm³": 9.42}, "defects_per_cm3_that_lower_it_by": {"a tenth": 2.1e+20, "half": "over 1e21"}, "with_1e20_defects_per_cm3": {"fall_at_300_K_percent": 5.6, "added_thermal_resistivity_at_300_K_m_K_per_kW": 4.6, "conductivity_at_300_K_with_part_of_the_scattering_W_per_m_K": {"the change of mass alone": 12.6, "the change of the bonds alone": 12.6}, "other_conductivities_W_per_m_K": {"at 200 K": {"pure": 22.4, "with_defects": 20.2}, "at 400 K": {"pure": 9.29, "with_defects": 8.93}, "at 600 K": {"pure": 6.12, "with_defects": 5.98}, "with boundaries that limit free paths to 20 nm, at 300 K": {"pure": 3.85, "with_defects": 3.68}, "with boundaries that limit free paths to 100 nm, at 300 K": {"pure": 6.41, "with_defects": 6.01}, "with boundaries that limit free paths to 1000 nm, at 300 K": {"pure": 10.1, "with_defects": 9.5}}, "below_which_half_of_the_heat_is_carried_by_relaxation_times_at_300_K": {"frequency_THz": {"pure": 1.6}, "free_path_nm": {"pure": 140}}, "mean_scattering_rates_of_phonons_at_300_K_per_ns": {"0.5 THz": {"by_the_defects": 0.0067, "by_their_mass_alone": 0.0022, "by_their_bonds_alone": 0.0042, "in_the_pure_crystal": 4.0}, "1 THz": {"by_the_defects": 0.12, "by_their_mass_alone": 0.037, "by_their_bonds_alone": 0.067, "in_the_pure_crystal": 14}, "1.5 THz": {"by_the_defects": 0.86, "by_their_mass_alone": 0.22, "by_their_bonds_alone": 0.37, "in_the_pure_crystal": 30}, "2 THz": {"by_the_defects": 4.9, "by_their_mass_alone": 0.91, "by_their_bonds_alone": 1.6, "in_the_pure_crystal": 52}, "3 THz": {"by_the_defects": 29, "by_their_mass_alone": 7.5, "by_their_bonds_alone": 10, "in_the_pure_crystal": 110}, "4 THz": {"by_the_defects": 25, "by_their_mass_alone": 12, "by_their_bonds_alone": 8.5, "in_the_pure_crystal": 190}}}, "lowest_resonance": "none up to 4.8 THz, below which over 90% of the pure crystal's heat is carried", "the_guest's_neighbours": [{"to": "2 O", "distance_Å": 2.22, "stretching_constant_eV_per_Å2": 6.2}, {"to": "2 O", "distance_Å": 2.27, "stretching_constant_eV_per_Å2": 5.2}, {"to": "2 O", "distance_Å": 2.33, "stretching_constant_eV_per_Å2": 3.5}], "In's_neighbours_in_the_pure_crystal": [{"to": "2 O", "distance_Å": 2.14, "stretching_constant_eV_per_Å2": 6.1}, {"to": "2 O", "distance_Å": 2.21, "stretching_constant_eV_per_Å2": 3.6}, {"to": "2 O", "distance_Å": 2.23, "stretching_constant_eV_per_Å2": 3.3}], "principal_stiffnesses_against_moving_that_atom_alone_eV_per_Å2": {"Gd": [14.5, 17.6, 19.2], "In in the pure crystal": [12.9, 16.6, 19.3]}}, "HSE06": {"mean_conductivity_at_300_K_W_per_m_K": {"pure": 12.3, "1e17 per cm³": 12.3, "1e18 per cm³": 12.3, "1e19 per cm³": 12.2, "1e20 per cm³": 11.7, "1e21 per cm³": 9.35}, "defects_per_cm3_that_lower_it_by": {"a tenth": 2.6e+20, "half": "over 1e21"}, "with_1e20_defects_per_cm3": {"fall_at_300_K_percent": 4.6, "added_thermal_resistivity_at_300_K_m_K_per_kW": 4.0, "conductivity_at_300_K_with_part_of_the_scattering_W_per_m_K": {"the change of mass alone": 12.1, "the change of the bonds alone": 12.1}, "other_conductivities_W_per_m_K": {"at 200 K": {"pure": 21.1, "with_defects": 19.4}, "at 400 K": {"pure": 8.93, "with_defects": 8.64}, "at 600 K": {"pure": 5.99, "with_defects": 5.87}, "with boundaries that limit free paths to 20 nm, at 300 K": {"pure": 3.85, "with_defects": 3.7}, "with boundaries that limit free paths to 100 nm, at 300 K": {"pure": 6.29, "with_defects": 5.96}, "with boundaries that limit free paths to 1000 nm, at 300 K": {"pure": 9.77, "with_defects": 9.26}}, "below_which_half_of_the_heat_is_carried_by_relaxation_times_at_300_K": {"frequency_THz": {"pure": 1.6}, "free_path_nm": {"pure": 130}}, "mean_scattering_rates_of_phonons_at_300_K_per_ns": {"0.5 THz": {"by_the_defects": 0.0056, "by_their_mass_alone": 0.002, "by_their_bonds_alone": 0.0034, "in_the_pure_crystal": 4.2}, "1 THz": {"by_the_defects": 0.1, "by_their_mass_alone": 0.035, "by_their_bonds_alone": 0.053, "in_the_pure_crystal": 14}, "1.5 THz": {"by_the_defects": 0.69, "by_their_mass_alone": 0.2, "by_their_bonds_alone": 0.29, "in_the_pure_crystal": 32}, "2 THz": {"by_the_defects": 3.6, "by_their_mass_alone": 0.83, "by_their_bonds_alone": 1.2, "in_the_pure_crystal": 55}, "3 THz": {"by_the_defects": 27, "by_their_mass_alone": 7.4, "by_their_bonds_alone": 8.9, "in_the_pure_crystal": 120}, "4 THz": {"by_the_defects": 24, "by_their_mass_alone": 12, "by_their_bonds_alone": 8.6, "in_the_pure_crystal": 210}}}, "lowest_resonance": "none up to 4.8 THz, below which over 90% of the pure crystal's heat is carried", "the_guest's_neighbours": [{"to": "2 O", "distance_Å": 2.22, "stretching_constant_eV_per_Å2": 6.0}, {"to": "2 O", "distance_Å": 2.26, "stretching_constant_eV_per_Å2": 5.1}, {"to": "2 O", "distance_Å": 2.31, "stretching_constant_eV_per_Å2": 3.4}], "In's_neighbours_in_the_pure_crystal": [{"to": "2 O", "distance_Å": 2.13, "stretching_constant_eV_per_Å2": 5.9}, {"to": "2 O", "distance_Å": 2.21, "stretching_constant_eV_per_Å2": 3.4}, {"to": "2 O", "distance_Å": 2.22, "stretching_constant_eV_per_Å2": 3.3}], "principal_stiffnesses_against_moving_that_atom_alone_eV_per_Å2": {"Gd": [14.7, 17.8, 19.3], "In in the pure crystal": [12.9, 16.7, 19.6]}}, "PBEsol": {"mean_conductivity_at_300_K_W_per_m_K": {"pure": 12.2, "1e17 per cm³": 12.2, "1e18 per cm³": 12.2, "1e19 per cm³": 12.1, "1e20 per cm³": 11.5, "1e21 per cm³": 8.97}, "defects_per_cm3_that_lower_it_by": {"a tenth": 2.1e+20, "half": "over 1e21"}, "with_1e20_defects_per_cm3": {"fall_at_300_K_percent": 5.5, "added_thermal_resistivity_at_300_K_m_K_per_kW": 4.7, "conductivity_at_300_K_with_part_of_the_scattering_W_per_m_K": {"the change of mass alone": 12.0, "the change of the bonds alone": 12.0}, "other_conductivities_W_per_m_K": {"at 200 K": {"pure": 21.1, "with_defects": 19.2}, "at 400 K": {"pure": 8.81, "with_defects": 8.47}, "at 600 K": {"pure": 5.85, "with_defects": 5.71}, "with boundaries that limit free paths to 20 nm, at 300 K": {"pure": 3.67, "with_defects": 3.51}, "with boundaries that limit free paths to 100 nm, at 300 K": {"pure": 6.1, "with_defects": 5.73}, "with boundaries that limit free paths to 1000 nm, at 300 K": {"pure": 9.62, "with_defects": 9.02}}, "below_which_half_of_the_heat_is_carried_by_relaxation_times_at_300_K": {"frequency_THz": {"pure": 1.5}, "free_path_nm": {"pure": 130}}, "mean_scattering_rates_of_phonons_at_300_K_per_ns": {"0.5 THz": {"by_the_defects": 0.0072, "by_their_mass_alone": 0.0024, "by_their_bonds_alone": 0.0045, "in_the_pure_crystal": 4.2}, "1 THz": {"by_the_defects": 0.14, "by_their_mass_alone": 0.041, "by_their_bonds_alone": 0.072, "in_the_pure_crystal": 14}, "1.5 THz": {"by_the_defects": 0.96, "by_their_mass_alone": 0.24, "by_their_bonds_alone": 0.4, "in_the_pure_crystal": 31}, "2 THz": {"by_the_defects": 5.8, "by_their_mass_alone": 1.1, "by_their_bonds_alone": 1.8, "in_the_pure_crystal": 56}, "3 THz": {"by_the_defects": 29, "by_their_mass_alone": 8.6, "by_their_bonds_alone": 11, "in_the_pure_crystal": 120}, "4 THz": {"by_the_defects": 24, "by_their_mass_alone": 12, "by_their_bonds_alone": 8.1, "in_the_pure_crystal": 190}}}, "lowest_resonance": "none up to 4.6 THz, below which over 90% of the pure crystal's heat is carried", "the_guest's_neighbours": [{"to": "2 O", "distance_Å": 2.22, "stretching_constant_eV_per_Å2": 6.1}, {"to": "2 O", "distance_Å": 2.26, "stretching_constant_eV_per_Å2": 5.4}, {"to": "2 O", "distance_Å": 2.32, "stretching_constant_eV_per_Å2": 3.6}], "In's_neighbours_in_the_pure_crystal": [{"to": "2 O", "distance_Å": 2.14, "stretching_constant_eV_per_Å2": 5.8}, {"to": "2 O", "distance_Å": 2.21, "stretching_constant_eV_per_Å2": 3.5}, {"to": "2 O", "distance_Å": 2.23, "stretching_constant_eV_per_Å2": 3.3}], "principal_stiffnesses_against_moving_that_atom_alone_eV_per_Å2": {"Gd": [14.2, 17.1, 18.5], "In in the pure crystal": [12.3, 15.7, 18.3]}}}, "agreement": "At 300 K, 1e20 of these defects per cm³ lower the mean conductivity by 5.6% in r²SCAN, 4.6% in HSE06 and 5.5% in PBEsol. So the methods agree closely on the added resistivity, whose largest value is 1.20 times the smallest. Beside that of the In that it replaces, the guest's mean stiffness is 5% higher in r²SCAN, 5% higher in HSE06 and 7% higher in PBEsol. In every method the changes of mass and of the bonds scatter about equally. None of them has a resonance in the range that was searched.", "structure": {"host": {"cell_in_Å": {"r²SCAN": {"a": 10.176}, "HSE06": {"a": 10.151}, "PBEsol": {"a": 10.17}}, "sites_in_r²SCAN": [["In", "8a", 0.0, 0.0, 0.0], ["In", "24d", 0.2838, 0.0, 0.25], ["O", "48e", 0.0954, 0.1402, 0.6321]], "starting_structure": "a measured one from the Crystallography Open Database"}, "the_guest's_place_in_r²SCAN_as_fractions_of_the_cell": [0.283, 0.0, 0.25], "nearby_atoms_in_r²SCAN_in_Å_from_the_guest_with_x_along_a_and_y_in_the_plane_of_a_and_b": [["Gd", 0.0, 0.0, 0.0], ["O", -1.6, 1.01, 1.16], ["O", -1.6, -1.01, -1.16], ["O", 0.83, 1.37, -1.61], ["O", 0.83, -1.37, 1.61], ["O", 1.26, -1.51, -1.25], ["O", 1.26, 1.51, 1.25], ["In", 2.22, -0.02, -2.56], ["In", 2.22, 0.02, 2.56], ["In", 2.22, 2.56, -0.34], ["In", 2.22, -2.56, 0.34], ["In", -0.35, 2.23, 2.57], ["In", -0.35, -2.23, -2.57]]}, "notes": {"on all the methods": ["These values are for this defect alone, spread at random, with no clusters or precipitates. The higher concentrations may be far more than the crystal can dissolve.", "The 4f electrons of Gd are held in the core, as many as Gd³⁺ has.", "Spin–orbit coupling is left out.", "In r²SCAN, the added resistivity at 1e20 per cm³ changes by 2.9% without the finest mesh of wavevectors, by relaxation times, and by 0.17% if the second neighbours' own force constants come from the strain alone.", "The pure crystal's own force constants and scattering rates were calculated once beforehand, in 3,267 core-hours, which the runs below leave out."]}, "run_times": ["r²SCAN relaxation in VASP (80 atoms): 731 s on 16 vCPUs (AMD EPYC).", "r²SCAN force constants in VASP, 3 runs (80 atoms): 747 to 2,145 s each on 16 vCPUs (AMD EPYC, Intel Xeon).", "the change in the force constants, and the supercell's stability, 4 runs: 2 to 3 s each on 4 vCPUs (AMD EPYC, Intel Xeon).", "r²SCAN relaxation in VASP (160 atoms): 2,120 s on 32 vCPUs (AMD EPYC).", "r²SCAN force constants in VASP, 4 runs (160 atoms): 2,363 to 3,211 s each on 32 vCPUs (AMD EPYC, Intel Xeon).", "the T-matrix, and the Boltzmann equation in phono3py, 3 runs: 316 to 332 s each on 16 vCPUs (AMD EPYC).", "the scattering's phase shifts, for any resonances, 3 runs: 69 to 102 s each on 16 vCPUs (AMD EPYC).", "HSE06 relaxation in VASP (80 atoms): 782 s on 32 vCPUs (AMD EPYC).", "HSE06 force constants in VASP, 4 runs (80 atoms): 1,974 to 3,621 s each on 32 vCPUs (AMD EPYC, Intel Xeon).", "PBEsol relaxation in VASP (80 atoms): 217 s on 16 vCPUs (AMD EPYC).", "PBEsol force constants in VASP (80 atoms): 1,767 s on 16 vCPUs (AMD EPYC)."]}